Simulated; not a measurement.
{"molecule": "Mo(iPrCp)H2", "what": "The cross section and rate for the ionisation of dihydrido(isopropylcyclopentadienyl)molybdenum by electrons, with its polarisability, in the gas", "formula": "C8H13Mo", "ligands": {"iPrCp": "isopropylcyclopentadienyl"}, "about": "Each species is calculated as one molecule in vacuum, in its lowest form found. Molecules are chosen to fill series, and some have never been made.", "series": ["The ions of MoH2X, in the gas", "The ions of Mo(iPrCp)ₙH2, in the gas", "The ions of Mo(iPrCp)₃₋ₙHₙ, in the gas", "The ions of Mo(iPrCp)Hₙ, in the gas"], "method": {"structure": "The lowest form found of the neutral, a quartet, from starts that the learned potential OrbMol-v2 proposed. It was relaxed in ωB97X-D3(BJ), in PySCF.", "cross_section": "The binary-encounter-Bethe (BEB) model of Kim and Rudd (Phys. Rev. A 50, 3954), a formula with no fitted constant, on the binding and kinetic energies of Hartree–Fock orbitals from PySCF 2.15.1. Those are in def2-TZVP. The level with the largest share (63%) of the orbital that ωB97X-D3(BJ)'s ion lacks is moved to ωB97M-V's vertical ionisation energy, as is any that lies above that, and the others keep Hartree–Fock's energies, which are often too deep. The rates depend strongly on those levels, so they're rougher than the peak. It's the total over all the ions that a collision gives, but leaves out excitation followed by autoionisation. Orbitals of like energies are listed together. Atoms beyond Ne have that basis uncontracted, and SBKJC core potentials, after Huo and Kim (Chem. Phys. Lett. 319, 576). Ionisation from those cores is left out.", "on_G₀W₀'s_levels": "The same sum, on ωB97X-D3(BJ)'s orbitals in that basis, with their binding energies from PySCF's G₀W₀ (density-fitted, by analytic continuation), and with no level moved. Each estimates a band of the photoelectron spectrum, without spin–orbit coupling, though beyond about 20 eV a real band often breaks up into satellites. Levels that DFT puts deeper than 40 eV only keep DFT's energies, and are marked so. A level's make-up is Löwdin's, in the free atoms' orbitals. Each spin has levels of its own, which only roughly stand for the ion's multiplets.", "dipole_and_polarisability": "ωB97M-V without its VV10 term, in PySCF, with all electrons in x2c-TZVPPall and diffuse functions. The polarisability is the electronic part alone, from the dipole in small static fields."}, "checks_against_measurements": ["On 1 measured peak cross section of a transition metal's compound, BEB on Hartree–Fock's levels is off by 0.30 Å² (2.0%), but that is too few to judge. BEB on G₀W₀'s levels is off by 9.7%.", "The rates, and the cross sections away from the peak, aren't checked.", "On 23 measured first photoelectron bands of transition metals' compounds (mostly closed shells), G₀W₀ is off by a mean of 0.25 eV (2.6%) and at most 0.7 eV, which passes the limit of 5% that was set beforehand. Their deeper levels aren't checked.", "On 16 measured polarisabilities (of hydrides, halides, three metallocenes and OsO4), ωB97M-V is off by a mean of 0.31 Å³ (3.6%), which passes the limit of 6% that was set beforehand, as do its trends. It had no case like this one, so this counts as unchecked."], "vertical_ionisation_energy_eV": {"ωB97M-V": 7.57, "PBE0-D3(BJ)": 7.53, "r²SCAN-D4": 7.49, "B2GP-PLYP-D3(BJ)": 7.48}, "Hartree–Fock_orbitals_[binding_eV,kinetic_eV,electrons]": [[9.0, 28.0, 1], [9.1, 30.9, 1, "moved to the ionisation energy"], [9.3, 26.8, 1], [9.8, 30.1, 1], [10.3, 34.8, 1], [10.6, 18.8, 1], [10.9, 26.4, 1], [11.0, 50.0, 2], [11.6, 31.7, 1], [11.6, 40.1, 1], [13.1, 33.5, 4], [13.5, 33.9, 2], [14.4, 31.5, 2], [14.8, 28.5, 2], [15.1, 35.3, 2], [15.2, 27.4, 2], [15.8, 32.4, 4], [16.3, 29.3, 2], [17.2, 26.6, 2], [19.1, 30.4, 2], [20.3, 31.2, 2], [20.9, 35.6, 2], [22.5, 36.0, 2], [25.4, 35.3, 2], [26.5, 40.9, 2], [27.0, 40.9, 2], [29.6, 36.0, 2], [32.7, 38.6, 2], [47.2, 51.0, 2], [48.2, 49.8, 1], [53.0, 49.7, 3], [79.6, 33.2, 1], [83.8, 32.6, 1], [306.1, 435.9, 16]], "BEB_cross_section_Å²": {"8 eV": 0.0552, "10 eV": 0.489, "12 eV": 1.63, "15 eV": 4.05, "20 eV": 9.11, "30 eV": 16.5, "50 eV": 22.5, "70 eV": 23.7, "100 eV": 23.1, "200 eV": 18.2, "500 eV": 10.7, "1000 eV": 6.48}, "its_peak": {"eV": 73, "Å²": 23.8}, "BEB_rate_coefficient_for_Maxwellian_electrons_m³_per_s": {"kT = 2 eV": {"value": 8.8e-16, "with_the_methods'_highest_and_lowest_ionisation_energies": [8.8e-16, 9e-16]}, "kT = 3 eV": {"value": 6e-15, "with_the_methods'_highest_and_lowest_ionisation_energies": [6e-15, 6.1e-15]}, "kT = 5 eV": {"value": 3.5e-14, "with_the_methods'_highest_and_lowest_ionisation_energies": [3.5e-14, 3.5e-14]}, "kT = 10 eV": {"value": 1.7e-13, "with_the_methods'_highest_and_lowest_ionisation_energies": [1.7e-13, 1.7e-13]}}, "on_G₀W₀'s_levels": {"G₀W₀_levels_[binding_eV,kinetic_eV,electrons,make-up]": [[7.6, 42.6, 1, "66% Mo 4d"], [8.0, 40.7, 1, "56% Mo 4d, 28% C 2p"], [8.5, 48.4, 1, "84% Mo 4d"], [8.9, 26.0, 1, "53% C 2p, 38% H 1s"], [9.3, 36.0, 1, "42% Mo 4d, 34% C 2p"], [9.4, 25.5, 1, "47% C 2p, 35% H 1s"], [9.8, 28.3, 1, "37% H 1s, 34% C 2p"], [9.8, 34.4, 1, "57% C 2p, 26% Mo 4d"], [10.3, 30.0, 1, "41% H 1s, 31% Mo 4d"], [10.3, 31.9, 1, "38% Mo 4d, 37% C 2p"], [10.8, 33.9, 1, "43% Mo 4d, 35% C 2p"], [12.2, 34.6, 4, "69% C 2p, 28% H 1s"], [12.5, 33.3, 2, "70% C 2p, 23% H 1s"], [13.4, 32.6, 2, "67% C 2p, 31% H 1s"], [13.8, 29.1, 3, "70% C 2p, 25% H 1s"], [13.8, 35.8, 2, "75% C 2p, 21% H 1s"], [14.0, 29.6, 1, "78% C 2p"], [14.4, 32.9, 3, "70% C 2p, 24% H 1s"], [14.5, 30.4, 1, "74% C 2p"], [15.1, 30.2, 2, "69% C 2p, 25% H 1s"], [15.7, 27.5, 2, "72% C 2p"], [17.3, 31.3, 2, "62% C 2p, 20% H 1s"], [18.2, 30.8, 2, "54% C 2p, 26% H 1s"], [18.5, 36.4, 2, "49% C 2p, 25% C 2s"], [19.9, 36.7, 2, "38% C 2p, 33% C 2s"], [22.4, 36.3, 2, "49% C 2s, 32% H 1s"], [23.0, 41.6, 4, "53% C 2s, 30% C 2p"], [25.5, 36.7, 2, "61% C 2s, 21% C 2p"], [27.5, 39.2, 2, "64% C 2s, 23% C 2p"], [43.5, 50.6, 2, "98% Mo 4p", "DFT's"], [44.2, 49.7, 1, "97% Mo 4p", "DFT's"], [46.1, 50.0, 3, "98% Mo 4p", "DFT's"], [71.2, 33.3, 1, "96% Mo 4s", "DFT's"], [73.1, 33.1, 1, "96% Mo 4s", "DFT's"], [280.1, 435.5, 16, "99% C 1s", "DFT's"]], "BEB_cross_section_Å²": {"8 eV": 0.0356, "10 eV": 0.795, "12 eV": 2.43, "15 eV": 5.69, "20 eV": 11.8, "30 eV": 20.1, "50 eV": 26.4, "70 eV": 27.5, "100 eV": 26.5, "200 eV": 20.7, "500 eV": 12.0, "1000 eV": 7.25}, "its_peak": {"eV": 70, "Å²": 27.5}, "BEB_rate_coefficient_for_Maxwellian_electrons_m³_per_s": {"kT = 2 eV": 1.3e-15, "kT = 3 eV": 8.3e-15, "kT = 5 eV": 4.6e-14, "kT = 10 eV": 2.1e-13}, "agreement": "Its first level, at 7.65 eV, is 1% above ωB97M-V's vertical ionisation energy. Its peak is 16% above that on Hartree–Fock's levels, and its rate at kT = 3 eV is 38% above theirs."}, "in_ωB97M-V": {"dipole_moment_D": 3.66, "mean_polarisability_Å³": 19.7}, "atoms_in_ωB97X-D3(BJ)_Å": "Mo 0.000 0.000 0.000; C -1.956 -0.902 -0.979; C -0.913 -1.877 -0.942; C -0.251 -2.557 -2.125; C -0.572 -1.852 -3.444; C 1.264 -2.684 -1.926; C -0.663 -2.177 0.444; C -1.512 -1.373 1.239; C -2.285 -0.559 0.357; H -2.383 -0.458 -1.877; H -0.677 -3.577 -2.168; H -0.211 -0.811 -3.425; H -1.654 -1.842 -3.650; H -0.080 -2.370 -4.282; H 1.516 -3.222 -0.999; H 1.733 -1.687 -1.875; H 1.716 -3.233 -2.766; H 0.065 -2.897 0.816; H -1.548 -1.357 2.328; H -3.026 0.183 0.660; H 1.562 -0.073 0.785; H 0.588 0.932 -1.362", "run_times": ["ωB97X-D3(BJ) relaxations of a neutral species, with its vibrations, and its single points in four functionals and with spin–orbit coupling, and its ions at that structure, its Hartree–Fock orbitals and its dipole in small fields, in PySCF (22 atoms): 4,153 s on 8 vCPUs (AMD EPYC).", "ωB97X-D3(BJ) single points of a neutral and its cation, with the neutral's Hartree–Fock orbitals and G0W0 levels, in PySCF (22 atoms): 535 s on 8 vCPUs (AMD EPYC)."]}